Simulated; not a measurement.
{"formula": "CrFe", "space_group": "P4/nmm", "property": "Bader charges", "method": {"name": "r²SCAN, with Bader's analysis of the density", "program": "our DFT code", "known_error": "In our tests on over 100 crystals, our DFT code's and VASP's mean charges of an element differed by 0.01 e in the median, and by about 0.3 e at most, in perchlorates, where our DFT code's match a calculation with all the electrons."}, "notes": ["Sites are numbered by element in the order of the structure's list, and are given only where an element's atoms differ by 0.05 e or more.", "A Bader charge is not an oxidation state: in a salt it's usually smaller, and in an alloy it also counts how the atoms share the space.", "Our own script averages the atoms' charges, and gives any maximum of the density on a bond between two like atoms of a non-metal or metalloid to those atoms.", "Electrons between the atoms, as in an electride, count as an atom's unless the density has a maximum there.", "The remaining notes are on the crystal's structure and ground state.", "r²SCAN puts the magnetic metals Cr, Fe and Co too low in energy beside many of their compounds, so one that has been made can seem unstable, most of all where that element is among its competing phases.", "r²SCAN can give a metal moments that are too large, or that the real one lacks, and can choose the wrong order."], "structure": {"origin_choice": 2, "cell": {"a": 4.078, "c": 5.921}, "sites": [["Cr", "2a", 0.75, 0.25, 0], ["Cr", "2c", 0.25, 0.25, 0.2384], ["Fe", "2b", 0.75, 0.25, 0.5], ["Fe", "2c", 0.25, 0.25, 0.743]], "relaxed_in": "r²SCAN", "starting_structure": "a calculated one from the Alexandria database"}, "values": {"mean_charges_e": {"Cr": 0.2, "Fe": -0.2}, "charges_of_unlike_sites_e": {"Fe1": -0.17, "Fe2": -0.24}, "mean_basin_volumes_Å3": {"Cr": 11.9, "Fe": 12.7}}, "ground_state": {"method": "r²SCAN", "program": "our DFT code", "energy_above_hull_meV_per_atom": 211, "magnetic_order": "ferrimagnetic"}, "notes_on_the_results": {"notes": ["The remaining notes are on the crystal's structure and ground state.", "Another structure of this formula, one from Alexandria in space group Cmme, lies 18 meV per atom below the crystal."]}, "run_times": {"this_property": ["Our DFT code, r²SCAN single point with Bader charges (8 atoms, 864 k-points, spin-polarised): 3.5 min on 4 vCPUs (Intel Xeon)."]}}